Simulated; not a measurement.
{"formula": "CaPtAuSb2", "space_group": "P2_1/m", "property": "orbital make-up of the electronic states", "method": {"name": "r²SCAN, with Löwdin's projections of the states", "program": "our DFT code", "known_error": "In our tests on 61 crystals, our DFT code and VASP agreed within 0.05 eV on a centre and 1 point on a share nine times in ten, but another choice of orbitals often changes a share by 10 to 60% of itself, and typically moves a centre by 0.1 eV, or by 0.3 for an early metal's d and 0.7 for a metal's p."}, "notes": ["Our DFT code projects the states on free atoms' orbitals, made orthogonal by Löwdin's method, and our own script averages over energy, so counts and shares are approximate.", "A shell's centre is the mean energy of the middle 80% of its filled states, over all its element's atoms, and its marks are the means around their 10% and 90% points. Its count includes its share of the bonds, so a formally empty shell has one too.", "Energies are from the Fermi level, and states are counted down to −12 eV, or −17 for Sb 5s and Sb 5p. A shell may have gaps between its marks, so its centre is a mean and needn't be a level. Weight in a distant band can pull a mark far out, and the centre too.", "Densities of states are of both spins, and are converged to about 5%, except beside narrow peaks and in dips. Those at the Fermi level are averaged over about 0.1 eV, so beside a steep edge they take in its tail.", "The rest of the states lies in shells that aren't named, such as most elements' outer s, or in no orbital, as between the atoms. Most metals' empty p shells aren't projected on, so their neighbours' counts and shares take in part of that weight.", "The empty d shell of Ca is projected on for the shares, and not for the counts.", "The d shell of Ca is wide enough to take in part of the neighbours' states, so its weight at the Fermi level can be too high.", "These states are calculated without spin–orbit coupling, which would split Au 5d, Pt 5d and Sb 5p."], "values": {"filled_shells": {"Pt 5d": {"electrons_per_atom": 9.1, "centre_eV": -3.91, "lower_mark_eV": -5.7, "upper_mark_eV": -1.9}, "Au 5d": {"electrons_per_atom": 9.7, "centre_eV": -4.93, "lower_mark_eV": -6.2, "upper_mark_eV": -3.2}, "Sb 5s": {"electrons_per_atom": 1.8, "centre_eV": -9.79, "lower_mark_eV": -11.7, "upper_mark_eV": -2.9}, "Sb 5p": {"electrons_per_atom": 3.7, "centre_eV": -3.72, "lower_mark_eV": -6.6, "upper_mark_eV": -0.7}}, "states_at_the_fermi_level_per_eV_per_atom": 0.26, "mean_states_per_eV_per_atom_in_ranges_from_the_fermi_level": {"−1.5 to 0 eV": 0.45, "−0.3 to 0 eV": 0.31, "0 to 0.3 eV": 0.28, "0 to 1.5 eV": 0.27}, "shares_at_the_fermi_level_percent": {"Sb 5p": 50, "Pt 5d": 16, "Ca 3d": 10, "Au 5d": 6, "Sb 5s": 5, "the rest": 13}, "states_at_the_fermi_level_per_eV_per_atom_of_its_element": {"Ca 3d": 0.13, "Pt 5d": 0.21, "Au 5d": 0.072, "Sb 5s": 0.031, "Sb 5p": 0.32}}, "structure": {"cell": {"a": 4.83, "b": 4.564, "c": 10.752, "beta": 90.99}, "sites": [["Ca", "2e", 0.1939, 0.25, 0.2459], ["Pt", "2e", 0.2503, 0.25, 0.6212], ["Au", "2e", 0.8157, 0.25, -0.0013], ["Sb", "2e", 0.3189, 0.25, 0.862], ["Sb", "2e", 0.7485, 0.25, 0.5086]], "relaxed_in": "r²SCAN", "starting_structure": "a calculated one from the Open Quantum Materials Database"}, "ground_state": {"method": "r²SCAN", "program": "our DFT code", "energy_above_hull_meV_per_atom": 110, "magnetic_order": "none"}, "notes_on_the_results": {"notes": ["Within 1.5 eV of the Fermi level the density of states, per eV and atom and averaged over about 0.1 eV, is highest (0.54) at −0.95 eV. Within 1.5 eV of the Fermi level it is lowest (0.23) at +1.10 eV."]}, "run_times": {"this_property": ["Our DFT code, r²SCAN single point with density of states, 2 runs (10 atoms, 256 k-points, 1,260-point k-mesh for the density of states): 37 to 94 s each on 16 vCPUs (Intel Xeon).", "Of these, the runs added for the analysis of the shells (methods run: r²SCAN) used 25 vCPU-minutes.", "Of these, the runs added for the analysis of the Fermi level (methods run: r²SCAN) used 9.9 vCPU-minutes.", "A calculation may also rest on runs that weren't added for it."]}}